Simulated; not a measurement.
{"formula": "Ca2Au2Al", "space_group": "C2/c", "property": "optical response and colour of a metal", "method": {"name": "r²SCAN", "program": "dft", "known_error": "In our tests on 21 metals, its reflectance near 633 nm missed the measured one by 4 percentage points in the median, but by 19 to 28 in copper, TiN and AuAl₂, and in an earlier test by 38 in VN."}, "notes": ["The spectrum is that of independent particles, without local fields or spin–orbit coupling. The free electrons' damping isn't calculated, but taken as 0.1 eV. The transitions between bands are smeared by 0.1 eV, and their lifetimes, which would smooth peaks and dips, are left out.", "A reflectance is a flat surface's at normal incidence, and the colour is that of its mirror reflection in daylight. They and ε are means over polarisations. The film is free-standing and has that mean ε, and the sunlight is AM1.5G. The sphere is far smaller than the wavelength, and a value for a range is a mean over photon energy.", "r²SCAN puts the filled d bands of Au too high, so any transitions from them begin too low, in a true metal by some tenths of an eV.", "The lowest plasmon is taken as the first energy at which ε₁ rises through zero with an ε₂ under 2, or under 5 if that zero is sharp. The strongest peak of energy loss can lie far higher. Over 8 eV ε₁ often grazes zero, so the plasmon can be many eV wide, and another zero could have counted. Its energy hasn't been tested against measurement."], "structure": {"cell": {"a": 10.332, "b": 5.834, "c": 7.942, "beta": 103.21}, "sites": [["Ca", "8f", 0.1514, 0.1324, 0.1513], ["Au", "8f", 0.1284, 0.3616, 0.5018], ["Al", "4e", 0, 0.6287, 0.25]], "relaxed_in": "r²SCAN", "starting_structure": "a calculated one, made by putting other elements into a structure from the Materials Project or the Crystallography Open Database and relaxing it with the learned potential PET-OMat"}, "values": {"unscreened_plasma_energy_of_free_electrons_eV": 4.35, "least_unscreened_plasma_energy_over_polarisations_eV": 3.39, "polarisation_of_plasmon_and_onset": "in the direction in which the crystal conducts best", "lowest_plasmon_eV": 8.86, "interband_onset_eV": null, "reflectance_percent": {"450 nm": 66, "550 nm": 69, "633 nm": 71, "650 nm": 71}, "permittivity_at_633_nm": {"ε1": -12, "ε2": 11}, "interband_ε2": {"0.5 eV": 88, "0.75 eV": 49, "1 eV": 36, "1.25 eV": 26, "1.5 eV": 17, "2 eV": 9.9, "3 eV": 3.7, "5 eV": 4.9}, "plasmonic_quality_−ε1/ε2_at_633_nm": 1.1, "colour_CIELAB": {"L*": 87, "a*": 0, "b*": 2, "C*": 2}, "sunlight_absorbed_by_an_opaque_piece_percent": 28, "daylight_through_a_10_nm_film_percent": 39, "width_of_hyperbolic_range_eV": 0.0, "absorption_of_a_small_sphere_in_water_um2_per_um3": {"400 to 700 nm": 31, "700 to 1350 nm": 4.3}, "mean_interband_ε2_from_800_to_2500_nm": 39}, "ground_state": {"method": "r²SCAN", "program": "dft", "energy_above_hull_meV_per_atom": 53, "magnetic_order": "none"}, "notes_on_the_results": {"notes": ["The free electrons' plasma energy is 4.35 eV (5.5 at 19° from c, 3.8 at 32° from a and 3.4 along b). The plasmon is given for light polarised in the direction in which the crystal conducts best. That polarisation's ε₁ first rises through zero at 3.97 eV, but with an ε₂ of 2.6 that is too damped to count as a plasmon. With such a loss a zero counts only if its width is under a fifth of its energy, and this one's width is more than that energy. The lowest zero that is sharp, or has little loss, is the plasmon at 8.86 eV.", "Up to 8 eV, the mean ε₂ of the transitions between bands has a local peak of 6.2 at 5.8 eV. For light polarised in the direction in which the crystal conducts best, the ε₂ of the transitions between bands is already over 1 at 0.3 eV, the lowest energy that is looked at, so no onset is given. A clear window, in which it stays under 1 just above the plasmon, is looked for only where the plasmon lies under 5 eV.", "At 633 nm, by axis, ε is −19 + 8.2i at 34° from c, −11 + 11i at 47° from a and −6.9 + 13i along b. Depending on the polarisation, the reflectance runs from 60 to 84%, a contrast of 24 points.", "Between 0.5 and 5 eV, a small sphere of it in water absorbs with its most prominent peak at 3.39 eV, where its cross-section for each volume is 125 μm² per μm³ and ε is −3.6 + 2.2i for the polarisation that absorbs most. The sphere's plasmon needs ε₁ near −3.5 and a small ε₂.", "From 5.30 eV to 5.85 eV, ε₁ is negative for one polarisation and positive for another, and that is the widest of several such stretches. But to count as hyperbolic it has to be larger in size than ε₂ in both, and no such range is 0.05 eV wide. Within that stretch it comes nearest at 5.70 eV, where ε is −0.77 + 4.9i at 27° from a and 1.2 + 7.2i along b.", "The remaining notes are on the crystal's structure and ground state.", "Another structure of this formula, one from Alexandria in space group C2/m, lies 9 meV per atom below the crystal."]}, "run_times": {"this_property": ["r²SCAN single point with independent-particle optics (10 atoms, 288 k-points, 144-point k-mesh for the optics, 148 bands, k·p interpolation between the k-points): 58 s on 16 vCPUs (AMD EPYC)."]}}